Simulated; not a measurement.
{"formula": "Cu(NO3)2", "space_group": "P-1", "property": "refractive index and optical absorption", "method": {"name": "r²SCAN+rVV10 by independent particles, moved to HSE06's gap, without excitons, local fields, phonons or spin–orbit coupling", "program": "dft", "known_error": "We have no test on magnets, and in our tests on 54 other crystals with direct gaps over 1.2 eV, it missed the refractive index measured below the gap by 3% on average."}, "notes": ["The onsets share the error of HSE06's gap. In our tests on nine magnetic oxides of copper, HSE06's gap was always wider than the measured one, by 1.4 eV on average.", "Coordinates of k are in the reciprocal axes of the conventional cell.", "The remaining notes are on the crystal's structure and ground state.", "Without a U, the gap in r²SCAN+rVV10 of a compound with moments on an open d shell can be several times too narrow.", "r²SCAN+rVV10 can choose the wrong magnetic order, or give one to a crystal that really has none."], "caution": "Some of these results are doubtful; see the notes after them.", "values": {"refractive_index_at_long_wavelengths": 1.84, "electronic_permittivity": 3.37, "refractive_index_at_589_nm": 1.88, "refractive_index_at_589_nm_by_polarisation": {"at 8° from c": 1.55, "at 53° from b": 1.97, "at 24° from a": 2.09}, "birefringence_at_long_wavelengths": 0.493, "birefringence_at_589_nm": 0.54, "abbe_number": 22, "onset_of_direct_absorption_at_1_per_μm_eV": 3.47, "onset_above_band_gap_eV": 0.12, "onset_of_direct_absorption_at_10_per_μm_eV": 4.49, "direct_absorption_at_589_nm_per_μm": 0, "efficiency_of_an_ideal_solar_cell_0.5_μm_thick_by_direct_absorption_percent": 1.2}, "measured": ["Measured on Cu(NO3)2 (phase not stated): refractive index 1.709 (at 589 nm, least principal value).", "Measured on Cu(NO3)2 (phase not stated): refractive index 1.734 (at 589 nm, greatest principal value)."], "structure": {"cell": {"a": 4.523, "b": 4.753, "c": 4.955, "alpha": 93.61, "beta": 90.5, "gamma": 117.87}, "sites": [["Cu", "1a", 0, 0, 0], ["N", "2i", 0.3404, 0.6728, 0.7631], ["O", "2i", 0.0661, 0.6841, 0.7661], ["O", "2i", 0.3398, 0.4144, 0.7466], ["O", "2i", 0.3901, 0.066, 0.2283]], "relaxed_in": "r²SCAN+rVV10", "starting_structure": "a calculated one from the Alexandria database"}, "ground_state": {"method": "r²SCAN+rVV10", "program": "dft", "energy_above_hull_meV_per_atom": 7, "magnetic_order": "ferromagnetic", "kind_of_order_is_decided_in_this_method": false}, "notes_on_the_results": {"notes": ["Every transition is moved up by 2.43 eV, which makes the least direct gap 3.45 eV, as in HSE06. The band gap in HSE06 is 3.35 eV, and without phonons nothing is absorbed between the two.", "The transition across r²SCAN+rVV10's least direct gap, at a point near k = (0.2, −0.55, 0), is weak: its Kane energy 2|p|²/m is 0.01 eV, as a mean over polarisations. No transition at that point up to 3.0 eV higher has a mean Kane energy of 1 eV.", "Some polarisation reaches 1 per μm at 3.45 eV, and each has done so by 3.83 eV. But they don't all reach it at once until 4.82 eV.", "Up to 10 eV, the mean ε₂, smoothed by 0.1 eV, has 5 peaks, of which the lowest in energy and the most prominent are 0.39 at 3.6 eV, 3.5 at 4.7 eV, 4.4 at 7.1 eV and 3.1 at 8.5 eV.", "The shift exceeds the gap that it corrects, so the strength of the absorption near the edge is uncertain. Where that absorption is strong, the index is uncertain too, even at long wavelengths. In a magnet one shift for all transitions is crude, and those within an ion's own shell, which colour many such crystals, are missing. Local fields would lower the index and the absorption most for light polarised perpendicular to its layers. In our tests on four layered semiconductors, that index less the one within the layers was 0.2 to 0.6 too high, so a large birefringence may be half the real one, and a small one many times too small or of the wrong sign.", "The remaining notes are on the crystal's structure and ground state.", "The crystal lies 7 meV per atom above another structure of this formula, one from the Materials Project in space group Pmn2_1.", "The magnetic order is undecided, since the lowest states are too close to rank with confidence."]}, "run_times": {"this_property": ["HSE06 single point with band energies (9 atoms, 90 k-points, bands at 8 k-points, spin-polarised): 22 s on 16 vCPUs (AMD EPYC).", "r²SCAN+rVV10 single point with independent-particle optics (9 atoms, 432 k-points, 57 bands, k·p interpolation between the k-points, spin-polarised): 19 s on 16 vCPUs (AMD EPYC).", "r²SCAN+rVV10 single point with independent-particle optics (9 atoms, 432 k-points, 1 k-point for the optics, 12 empty bands, spin-polarised): 30 s on 16 vCPUs (AMD EPYC).", "Together these used 19 vCPU-minutes."]}}